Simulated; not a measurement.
{"formula": "Ba(IO3)2", "space_group": "C2/c", "property": "electric field gradients and quadrupole couplings", "method": {"name": "r²SCAN", "program": "dft", "known_error": "In our tests on 74 crystals, 83 quadrupole couplings of various elements lay typically 10% from the measured ones, and within 25% four times in five, though small ones can be far off."}, "notes": ["The gradients are for atoms at rest. Vzz is the tensor's principal value of largest size. A coupling is the size of eQVzz/h, for the isotope's tabulated quadrupole moment Q (Stone, IAEA, INDC(NDS)-0833, 2021). A site's number counts its element's sites in the structure's order.", "Spin–orbit coupling is left out, which can move the gradients at and beside I. In our tests it moved some heavy elements' by next to nothing, and Bi's in Bi₂Se₃ by over half.", "The remaining notes are on the crystal's structure and ground state.", "The gap in r²SCAN is typically 20 to 30% too narrow, by our tests."], "structure": {"cell": {"a": 12.508, "b": 8.077, "c": 8.496, "beta": 128.44}, "sites": [["Ba", "4e", 0, 0.1386, 0.25], ["I", "8f", 0.1822, 0.4703, 0.6934], ["O", "8f", 0.0834, 0.3416, 0.0783], ["O", "8f", 0.1465, 0.055, 0.6506], ["O", "8f", 0.1842, 0.3991, 0.4926]], "relaxed_in": "r²SCAN", "starting_structure": "a calculated one from the Materials Project"}, "values": {"sites": {"Ba": {"Vzz_1e21_V_per_m2": -8.34, "asymmetry": 0.6, "isotope": "137Ba", "quadrupole_coupling_size_MHz": 47.6, "highest_NQR_line_MHz": 25.2}, "I": {"Vzz_1e21_V_per_m2": -54.7, "asymmetry": 0.08, "Vzz_axis": "at 59° to its shortest bond (to O)", "isotope": "127I", "quadrupole_coupling_size_MHz": 910, "highest_NQR_line_MHz": 273}, "O1": {"Vzz_1e21_V_per_m2": 14.5, "asymmetry": 0.18, "isotope": "17O", "quadrupole_coupling_size_MHz": 8.99, "highest_NQR_line_MHz": 2.68}, "O2": {"Vzz_1e21_V_per_m2": 14.2, "asymmetry": 0.09, "isotope": "17O", "quadrupole_coupling_size_MHz": 8.78, "highest_NQR_line_MHz": 2.63}, "O3": {"Vzz_1e21_V_per_m2": 14.2, "asymmetry": 0.05, "isotope": "17O", "quadrupole_coupling_size_MHz": 8.77, "highest_NQR_line_MHz": 2.63}}}, "ground_state": {"method": "r²SCAN", "program": "dft", "energy_above_hull_meV_per_atom": 0, "magnetic_order": "none"}, "notes_on_the_results": {"notes": ["Among the atoms of I, Vzz lies along 2 different directions.", "By Löwdin's projections, I's p orbital along the axis of Vzz holds 1.19 electrons, and the two across it 0.84 each on average. These counts move charge from anions to cations, so they compare only between sites with like neighbours, and to about 0.03 electron. In our tests such counts followed large changes of a gradient, but not always those of about 10%."]}, "run_times": {"this_property": ["r²SCAN single point with electric field gradients (18 atoms, 5×5×5 k-mesh): 9 s on 16 vCPUs (AMD EPYC).", "r²SCAN single point (18 atoms, 5×5×5 k-mesh): 11 s on 16 vCPUs (AMD EPYC).", "Together these used 5.3 vCPU-minutes."]}}